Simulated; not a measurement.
{"property": "hyperfine couplings of a paramagnetic defect, as ESR and ENDOR would see them", "host": "monoclinic HfO₂", "formula": "HfO2", "defect": "C on a site of O next to Mg on a site of Hf", "symbol": "C_O–Mg_Hf", "charge": -1, "spin_S": "1/2", "lies_on": "site 2 of O's 2 kinds (3 Hf at a mean 2.08 Å in the crystal)", "method": "Every coupling is calculated by DFT, and not measured, in the plane-wave PAW program VASP 6.6.1 (a patched build), with the tensors as in Szász, Hornos, Marsman and Gali (Phys. Rev. B 88, 075202). Each is under its method's name: the screened hybrid HSE06; DD-PBE0, an unscreened hybrid with a share of 1/ε∞ = 0.22 of exact exchange (with ε∞ from r²SCAN in our DFT code); the meta-GGA r²SCAN; or the GGA PBEsol. With less exact exchange a trapped carrier tends to spread further. The cell has 144 sites, on r²SCAN's lattice from our DFT code, with the Γ point alone, a cutoff of 405 eV and the PAW files C, Hf_sv, Mg_pv and O. The starting structure and the spin came from an earlier search over sites, shapes and spins, in r²SCAN and HSE06 in our DFT code. HSE06 relaxed it at that spin, aiming at forces under 0.05 eV/Å. Each method was then made self-consistent at that one structure and spin, from HSE06's orbitals. The contact term includes VASP's perturbative term for the core's polarisation at C and O, which VASP finds with a GGA's potential in every method. It leaves out the frozen core's polarisation at Hf and Mg. No quadrupole coupling is given for Hf, as the field gradient there depends too much on the PAW file or on spin–orbit coupling. The calculation is scalar-relativistic, with no spin–orbit coupling, and so has no g shift and no orbital term. It has no vibrations either. Nuclear spins, moments and abundances are from EasySpin's table, after Stone (IAEA INDC(NDS)-0658 and 0650).", "lab_check": "For nuclei other than transition-metal guests' own, the method passed its check against 73 measured couplings of 45 centres: HSE06's median error in a coupling's size was 7%, with 65 within 30%. DD-PBE0's was 7%, r²SCAN's 10% and PBEsol's 19%. HSE06's median error in 16 measured quadrupole couplings' sizes was 8%, and 58 of 71 centres had the point group of their source's model. Signs weren't checked, and many of the measured values were read from abstracts or from others' tables. Another 8 measured centres have no finished calculation.", "known_error": "In tests in HSE06 on a few centres, the largest coupling of the atom with the most spin changed by up to 7% in a cell twice as large (5 centres, in SiC, AlN, Si₃N₄ and HfO₂), by up to 3% with a higher cutoff and finer grids (9 centres), and by under 1% when relaxed further (10). In the first two of those tests, weaker couplings changed by up to 11% and 6%. All of those were at the Γ point. For five more centres in smaller cells of InGaZnO₄, In₂O₃ and ZnO, three of them at a mean-value point, the higher cutoff and finer grids changed none by over 4%. In narrower gaps the spin reaches further, and the errors are larger: for Se⁺ in Si, in PBEsol, 512 sites on a mesh changed the nearest Si's coupling by about 20%, and a weaker one by over a factor of two. Each PAW file was tested on a few small radicals or free ions, against all-electron X2C in PySCF in the same functional, with the coupling's operator by our own code. Each isotope below has VASP's error in a for the worst test with s-like spin, and for the worst with pure p or d spin, whose a comes from polarisation alone, where there was such a test. Those errors are percentages of the all-electron HSE06 value, and a positive one lies on the side away from zero. With p or d spin, much of r²SCAN's and PBEsol's difference from HSE06 in a is this error in the core's treatment, so b and the atoms' spins compare the functionals more fairly. The field gradients weren't tested in that way. Quadrupole couplings of B, Zn, Ga, Ge and In may be somewhat off. Searching 61 defects again, with three times the random moves, found a lower state at 7 of their 183 stable charges (4%).", "definitions": "Couplings are for H = S·A·I, with the state's whole spin S, and include the sign of the isotope's magnetic moment. The isotropic part a is the contact term. The axial part b is half of the dipolar principal value of largest size, so an axial tensor has a + 2b along its axis and a − b across it. At g = 2, 28.0 MHz splits a line by 1 mT. Vzz is the electric field gradient's principal value of largest size, and η is |Vxx − Vyy|/|Vzz|. In the methods other than HSE06, b and Vzz are from the principal values whose axes lie nearest to HSE06's. An atom's spin is the net spin, in electrons, of all the space that is nearer to it than to any other atom, so a vacancy's is shared among its neighbours. The parts by angular momentum are those within its PAW sphere, which misses much of a diffuse orbital and can take in some of a neighbour's. Places are in Å from the defect's middle. They and the axes are in the Cartesian frame of the primitive cell below. A small v is a vacancy.", "notes": ["In the search this charge was never the lowest, at any Fermi level in the gap, so it would be seen only out of equilibrium, as after light or irradiation."], "structure_in_HSE06": {"in_words": "One C lies 0.97 Å from a 3-fold site of O, with 1 O at 1.39 Å, 2 Hf at 2.21 to 2.47 Å and 1 Mg at 2.34 Å. One Mg lies on a 7-fold site of Hf, with 6 O at 2.10 to 2.30 Å and 1 C at 2.34 Å. Those two atoms are 2.34 Å apart.", "atoms_as_element_x_y_z_spin": ["C -1.14 -0.14 0.19 0.65", "Mg 1.14 0.14 -0.19 0.01", "O -0.61 1.10 0.52 0.11", "O 2.10 -1.36 -1.30 0.00", "O 2.61 1.37 -1.10 0.00", "O 0.25 0.87 -2.02 0.00", "O 1.67 -1.27 1.36 0.01", "Hf -1.91 -2.20 0.42 0.02", "O 2.03 1.33 1.57 0.00", "Hf -1.45 -0.13 -2.26 0.06", "O -2.65 1.42 -1.12 0.03", "O -3.01 -1.30 -1.28 0.03", "O -1.24 -1.82 2.38 0.03", "O -3.08 1.31 1.57 0.00", "O -3.61 -1.27 1.38 0.00", "Hf -2.35 -0.20 2.92 0.00", "Hf -4.10 0.21 -0.08 0.01"]}, "spin_on_all_atoms_by_element": {"HSE06": {"C": 0.65, "Hf": 0.1, "Mg": 0.01, "O": 0.24}, "DD-PBE0": {"C": 0.64, "Hf": 0.1, "Mg": 0.01, "O": 0.25}, "r²SCAN": {"C": 0.65, "Hf": 0.1, "Mg": 0.01, "O": 0.25}, "PBEsol": {"C": 0.59, "Hf": 0.12, "Mg": 0.01, "O": 0.28}}, "isotopes": {"¹³C": {"I": "1/2", "γ/2π_MHz/T": 10.708, "natural_abundance_percent": 1.07, "tests_on_radicals": {"with s-like spin": {"all_electron_a_in_HSE06_MHz": 288, "VASP's_error_percent": {"HSE06": 1, "r²SCAN": 9, "PBEsol": 5}}, "with pure p spin": {"all_electron_a_in_HSE06_MHz": 83.2, "VASP's_error_percent": {"HSE06": 5, "r²SCAN": 40, "PBEsol": 19}}, "VASP's_error_in_b_in_HSE06_percent": 3}}, "²⁵Mg": {"I": "5/2", "γ/2π_MHz/T": -2.608, "Q_barn": 0.199, "natural_abundance_percent": 10.0, "tests_on_radicals": {"with s-like spin": {"all_electron_a_in_HSE06_MHz": -177, "VASP's_error_percent": {"HSE06": 0, "r²SCAN": -6, "PBEsol": 0}}, "VASP's_error_in_b_in_HSE06_percent": 1}}, "¹⁷⁷Hf": {"I": "7/2", "γ/2π_MHz/T": 1.728, "Q_barn": 3.37, "natural_abundance_percent": 18.6, "tests_on_radicals": {"with pure d spin": "none", "with s-like spin": {"all_electron_a_in_HSE06_MHz": 511, "VASP's_error_percent": {"HSE06": 10, "r²SCAN": 10, "PBEsol": 12}}, "VASP's_error_in_b_in_HSE06_percent": -7}}, "¹⁷O": {"I": "5/2", "γ/2π_MHz/T": -5.774, "Q_barn": -0.0256, "natural_abundance_percent": 0.038, "tests_on_radicals": {"with s-like spin": {"all_electron_a_in_HSE06_MHz": -275, "VASP's_error_percent": {"HSE06": 3, "r²SCAN": 15, "PBEsol": 6}}, "with pure p spin": {"all_electron_a_in_HSE06_MHz": -58.8, "VASP's_error_percent": {"HSE06": 5, "r²SCAN": 69, "PBEsol": 19}}, "VASP's_error_in_b_in_HSE06_percent": 2}}}, "about_the_shells": "No symmetry was imposed on the runs. The approximate point group has those of the crystal's operations that keep the nearby atoms within 0.07 Å (0.2 Å in a flexible network, if its bonds match), and the main spins and their couplings within 15%, in HSE06 or on a mesh if one was run. Spins and tensors are averaged over it, since the supercell and its k-point often have less symmetry than the defect. Where they split like nuclei by more than that, the group found is too low. A shell is the nuclei of one element that lie about as far from the defect's middle and whose principal values match within about 5% of the largest, by symmetry or by chance. Its values are their mean, and its place, neighbours and axis are those of one of them. Only the defect's own atoms, those with the most spin and the most strongly coupled are given, and none that lies nearly as close to the defect's image in the next cell. The values are for one frozen structure, whose spin can be gathered on fewer atoms than ESR finds. A real centre that hops or tunnels between like distortions shows their average, and one on another of the host's sites may differ.", "approximate_point_group": "C1", "shells": [{"nucleus": "¹³C", "count": 1, "role": "the defect's own and the one with the most spin in HSE06", "place_Å": "-1.14 -0.14 0.19", "neighbours": "1 O at 1.39 Å, 2 Hf at 2.21 to 2.47 Å and 1 Mg at 2.34 Å", "spin_on_each_atom": {"HSE06": 0.648, "DD-PBE0": 0.643, "r²SCAN": 0.646, "PBEsol": 0.586}, "spin_in_its_sphere_in_HSE06": {"s": 0.02, "p": 0.328}, "isotropic_a_MHz": {"HSE06": 63.4, "DD-PBE0": 60.9, "r²SCAN": 124, "PBEsol": 46.8}, "core's_part_of_a_in_HSE06_MHz": -70.8, "axial_b_MHz": {"HSE06": 59.3, "DD-PBE0": 59.1, "r²SCAN": 61.9, "PBEsol": 53.2}, "principal_values_in_HSE06_MHz": [182, 9.34, -1.27], "axis_of_b_in_HSE06": "0.63 -0.45 0.64"}, {"nucleus": "²⁵Mg", "count": 1, "role": "the defect's own", "place_Å": "1.14 0.14 -0.19", "from_the_nearest_atom_with_the_most_spin_Å": 2.34, "neighbours": "6 O at 2.10 to 2.30 Å and 1 C at 2.34 Å", "spin_on_each_atom": {"HSE06": 0.011, "DD-PBE0": 0.011, "r²SCAN": 0.01, "PBEsol": 0.01}, "spin_in_its_sphere_in_HSE06": {"p": 0.001, "d": 0.001}, "isotropic_a_MHz": {"HSE06": -0.7, "DD-PBE0": -0.73, "r²SCAN": -0.64, "PBEsol": -1.22}, "axial_b_MHz": {"HSE06": -0.39, "DD-PBE0": -0.38, "r²SCAN": -0.39, "PBEsol": -0.34}, "principal_values_in_HSE06_MHz": [-1.48, -0.39, -0.24], "axis_of_b_in_HSE06": "0.87 0.47 -0.15", "quadrupole_coupling_eQVzz/h_MHz": {"HSE06": 4.12, "DD-PBE0": 4.1, "r²SCAN": 4.08, "PBEsol": 3.7}, "η_in_HSE06": 0.33}, {"nucleus": "¹⁷⁷Hf", "count": 1, "place_Å": "-1.45 -0.13 -2.26", "from_the_nearest_atom_with_the_most_spin_Å": 2.47, "neighbours": "6 O at 1.98 to 2.32 Å and 1 C at 2.47 Å", "spin_on_each_atom": {"HSE06": 0.056, "DD-PBE0": 0.056, "r²SCAN": 0.056, "PBEsol": 0.063}, "spin_in_its_sphere_in_HSE06": {"s": 0.002, "p": 0.002, "d": 0.046}, "isotropic_a_MHz": {"HSE06": 56.3, "DD-PBE0": 56.7, "r²SCAN": 53.6, "PBEsol": 58.3}, "axial_b_MHz": {"HSE06": 4.62, "DD-PBE0": 4.69, "r²SCAN": 4.33, "PBEsol": 4.92}, "principal_values_in_HSE06_MHz": [65.5, 51.7, 51.6], "axis_of_b_in_HSE06": "0.28 0.06 0.96"}, {"nucleus": "¹⁷O", "count": 1, "place_Å": "-0.61 1.10 0.52", "from_the_nearest_atom_with_the_most_spin_Å": 1.39, "neighbours": "1 C at 1.39 Å, 1 Mg at 2.12 Å and 2 Hf at 2.22 to 2.72 Å", "spin_on_each_atom": {"HSE06": 0.11, "DD-PBE0": 0.111, "r²SCAN": 0.108, "PBEsol": 0.12}, "spin_in_its_sphere_in_HSE06": {"s": 0.002, "p": 0.078}, "isotropic_a_MHz": {"HSE06": -14.6, "DD-PBE0": -13.8, "r²SCAN": -25.8, "PBEsol": -6.89}, "core's_part_of_a_in_HSE06_MHz": 14.6, "axial_b_MHz": {"HSE06": -18.2, "DD-PBE0": -18.3, "r²SCAN": -17.0, "PBEsol": -18.9}, "principal_values_in_HSE06_MHz": [-51.0, 5.08, 2.18], "axis_of_b_in_HSE06": "0.59 -0.37 0.72", "quadrupole_coupling_eQVzz/h_MHz": {"HSE06": -8.39, "DD-PBE0": -8.35, "r²SCAN": -8.36, "PBEsol": -7.67}, "η_in_HSE06": 0.61}, {"nucleus": "¹⁷⁷Hf", "count": 1, "place_Å": "-2.00 2.81 0.33", "from_the_nearest_atom_with_the_most_spin_Å": 3.08, "neighbours": "7 O at 2.03 to 2.23 Å", "spin_on_each_atom": {"HSE06": 0.014, "DD-PBE0": 0.014, "r²SCAN": 0.015, "PBEsol": 0.016}, "spin_in_its_sphere_in_HSE06": {"s": 0.001, "p": 0.001, "d": 0.011}, "isotropic_a_MHz": {"HSE06": 33.0, "DD-PBE0": 33.4, "r²SCAN": 32.9, "PBEsol": 36.4}, "axial_b_MHz": {"HSE06": 1.87, "DD-PBE0": 1.91, "r²SCAN": 1.71, "PBEsol": 2.09}, "principal_values_in_HSE06_MHz": [36.8, 31.2, 31.1], "axis_of_b_in_HSE06": "0.72 -0.68 -0.10"}, {"nucleus": "¹⁷O", "count": 1, "place_Å": "-3.01 -1.30 -1.28", "from_the_nearest_atom_with_the_most_spin_Å": 2.65, "neighbours": "4 Hf at 2.15 to 2.22 Å", "spin_on_each_atom": {"HSE06": 0.033, "DD-PBE0": 0.033, "r²SCAN": 0.033, "PBEsol": 0.036}, "spin_in_its_sphere_in_HSE06": {"s": 0.002, "p": 0.023}, "isotropic_a_MHz": {"HSE06": -16.0, "DD-PBE0": -15.7, "r²SCAN": -16.9, "PBEsol": -13.7}, "core's_part_of_a_in_HSE06_MHz": 3.85, "axial_b_MHz": {"HSE06": -5.17, "DD-PBE0": -5.19, "r²SCAN": -5.27, "PBEsol": -5.44}, "principal_values_in_HSE06_MHz": [-26.3, -10.9, -10.7], "axis_of_b_in_HSE06": "0.66 0.34 0.67", "quadrupole_coupling_eQVzz/h_MHz": {"HSE06": 0.94, "DD-PBE0": 0.94, "r²SCAN": 0.94, "PBEsol": 0.92}, "η_in_HSE06": 0.98}, {"nucleus": "¹⁷O", "count": 1, "place_Å": "-2.65 1.42 -1.12", "from_the_nearest_atom_with_the_most_spin_Å": 2.54, "neighbours": "4 Hf at 2.11 to 2.28 Å", "spin_on_each_atom": {"HSE06": 0.034, "DD-PBE0": 0.034, "r²SCAN": 0.034, "PBEsol": 0.035}, "spin_in_its_sphere_in_HSE06": {"s": 0.002, "p": 0.019}, "isotropic_a_MHz": {"HSE06": -16.1, "DD-PBE0": -15.8, "r²SCAN": -18.4, "PBEsol": -12.3}, "core's_part_of_a_in_HSE06_MHz": 3.14, "axial_b_MHz": {"HSE06": -4.52, "DD-PBE0": -4.53, "r²SCAN": -4.8, "PBEsol": -4.6}, "principal_values_in_HSE06_MHz": [-25.2, -11.7, -11.6], "axis_of_b_in_HSE06": "-0.45 0.75 -0.48", "quadrupole_coupling_eQVzz/h_MHz": {"HSE06": -1.09, "DD-PBE0": -1.08, "r²SCAN": -1.09, "PBEsol": -1.0}, "η_in_HSE06": 0.92}, {"nucleus": "¹⁷⁷Hf", "count": 1, "place_Å": "-1.91 -2.20 0.42", "from_the_nearest_atom_with_the_most_spin_Å": 2.21, "neighbours": "6 O at 2.08 to 2.31 Å and 1 C at 2.21 Å", "spin_on_each_atom": {"HSE06": 0.016, "DD-PBE0": 0.017, "r²SCAN": 0.013, "PBEsol": 0.026}, "spin_in_its_sphere_in_HSE06": {"s": 0.001, "d": 0.01}, "isotropic_a_MHz": {"HSE06": 18.2, "DD-PBE0": 18.9, "r²SCAN": 6.9, "PBEsol": 25.3}, "axial_b_MHz": {"HSE06": 1.86, "DD-PBE0": 1.89, "r²SCAN": 1.47, "PBEsol": 1.99}, "principal_values_in_HSE06_MHz": [21.9, 16.7, 16.0], "axis_of_b_in_HSE06": "0.83 0.53 0.19"}], "agreement_between_methods": {"about": "Each is against HSE06. The overlap is 1 − Σ|s − s′|/Σ(|s| + |s′|) over all atoms, and is 1 where their spins are the same. The counts and the mean are over the shells above that have a principal value of 5 MHz or more in HSE06, and the mean is of the changes' sizes, in the principal value whose axis lies nearest to that of HSE06's largest. DD-PBE0 has nearly HSE06's share of exact exchange in this host, so their agreement is little test.", "DD-PBE0": {"overlap_of_the_atoms'_spins": 1.0, "shells_with_the_same_sign_of_a": "7 of 7", "same_strongest_shell": true, "mean_change_in_the_largest_principal_value_percent": 2}, "r²SCAN": {"overlap_of_the_atoms'_spins": 0.99, "shells_with_the_same_sign_of_a": "7 of 7", "same_strongest_shell": true, "mean_change_in_the_largest_principal_value_percent": 19}, "PBEsol": {"overlap_of_the_atoms'_spins": 0.94, "shells_with_the_same_sign_of_a": "7 of 7", "same_strongest_shell": true, "mean_change_in_the_largest_principal_value_percent": 14}}, "host_crystal": {"space_group": "P2_1/c", "primitive_cell_Å": ["5.1136 0.0000 -0.0068", "0.0000 5.1816 0.0000", "-0.8647 0.0000 5.2237"], "supercell_matrix": [[-1, 2, -1], [1, 2, 1], [2, -1, -1]], "nearest_image_Å": 12.4}, "run_times": ["a rough start in PBEsol or PBEsol+U, an HSE06 relaxation, and the couplings in HSE06 and then in the three other methods, in VASP (144 atoms): 10,098 s on 16 vCPUs (AMD EPYC)."]}